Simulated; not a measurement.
{"formula": "Mg6ZnSn", "space_group": "P4/mmm", "property": "plasma frequency and Fermi velocity", "method": {"name": "r²SCAN", "program": "The DFT code and BoltzTraP2 26.3.1", "known_error": "In our tests on 28 metals, its plasma frequencies missed the measured ones by 13% in the median and were mostly too high, most of all in the magnets Fe and FeSn, at 1.7 and 2.6 times the measured."}, "notes": ["BoltzTraP2 interpolated the bands from 792 irreducible k-points. The sums over the Fermi surface are at 300 K, without spin–orbit coupling. The plasma frequency is Drude's, unscreened. All electrons are taken to have one mean free path λ, which isn't calculated. Correlations that make electrons heavier are left out."], "caution": "The crystal's structure or ground state is in some doubt; see the notes after the results.", "structure": {"cell": {"a": 4.382, "c": 8.757}, "sites": [["Mg", "1a", 0, 0, 0], ["Mg", "1b", 0, 0, 0.5], ["Mg", "4i", 0, 0.5, 0.2392], ["Zn", "1c", 0.5, 0.5, 0], ["Sn", "1d", 0.5, 0.5, 0.5]], "relaxed_in": "r²SCAN", "starting_structure": "a calculated one from the Alexandria database"}, "values": {"plasma_frequency_eV": 6.8, "rms_fermi_velocity_1e5_m_per_s": 10.2, "resistivity_times_mean_free_path_1e-16_ohm_m2": 11.4, "lowest_plasma_frequency_eV": 6.73, "highest_plasma_frequency_eV": 6.83, "resistivity_times_mean_free_path_along_best_axis_1e-16_ohm_m2": 11.3, "resistivity_times_mean_free_path_along_worst_axis_1e-16_ohm_m2": 11.6}, "ground_state": {"method": "r²SCAN", "program": "dft", "energy_above_hull_meV_per_atom": 58, "magnetic_order": "none"}, "notes_on_the_results": {"notes": ["The plasma frequency is 6.83 eV in the ab plane and 6.73 along c, with a root mean square of 6.80. On their own k-mesh, these sums have 0.36 states per eV and atom at the Fermi level.", "The resistivity times λ is 11.3 × 10⁻¹⁶ Ω m² in the ab plane and 11.6 along c, with a harmonic mean of 11.4.", "The remaining notes are on the crystal's structure and ground state.", "Learned potentials relaxed some other structures of this formula and put them higher, and DFT didn't calculate them, so one may still be lower."]}, "run_times": {"this_property": ["r²SCAN single point with band energies, 2 runs (8 atoms, 294 k-points): 11 s (bands at 56 k-points) and 12 s (bands at 126 k-points) on 4 vCPUs (AMD EPYC).", "r²SCAN single point with band energies, 5 runs (8 atoms, 294 k-points): from 7 s (bands at 320 k-points) to 11 s (bands at 792 k-points) on 16 vCPUs (AMD EPYC), summing to 44 s.", "BoltzTraP2, band interpolation and Boltzmann transport, 4 runs (8 atoms, 7 bands): from 14 s (56 irreducible k-points) to 23 s (792 irreducible k-points) on 4 vCPUs (AMD EPYC), summing to 67 s.", "Together these used 18 vCPU-minutes."]}}